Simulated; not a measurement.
{"formula": "SrMnRuAs2", "space_group": "I-4m2", "property": "surface energy and work function", "of": {"face": "(1 0 3)", "terminations": ["half a plane of Mn, with Ru at 1.46 Å beneath it as cut", "half a plane of Mn, with As at 0.42 Å beneath it as cut"]}, "method": {"name": "r²SCAN on a slab", "program": "dft", "known_error": "In our r²SCAN tests on four faces of Fe and Ni, work functions were 0.25 to 1.0 eV too low, and Fe's mean surface energy matched measurement; other magnets' are untested."}, "notes": ["The slab was started in the crystal's magnetic order, and no other was tried at the face.", "The surface stress is rough: in our test on one face of a metal, it went from 0.8 to 1.9 N/m with the mesh and the thickness.", "The moments are sizes, for each element's outermost atoms, however deep those lie. Each is within a sphere whose radius is about 0.4 of its atom's shortest bond, so a change in that bond at the face changes the value by that alone.", "The cut leaves half of one plane on each side, and a face that ends in a whole plane can have very different values.", "The cut breaks 11.5 Sr–As (3.28 to 3.32 Å), 5.7 Mn–As (2.45 to 2.48 Å), 5.7 Mn–Ru (2.84 Å) and 2.9 Ru–As (2.46 Å) bonds per nm², for the two new faces together.", "The slab's two sides differ, so its energy and stress are their means, and any pair of numbers is in the order of the terminations.", "The slab is bare and stoichiometric. A learned potential (PET-OMat) chose its cut and starting positions, from which r²SCAN relaxed it, with its middle held. A reconstruction may have been missed, and no other thickness was tried.", "The remaining notes are on the crystal's structure and ground state.", "r²SCAN can give a metal moments that are too large, or that the real one lacks, and can choose the wrong order."], "caution": "Some of these results are doubtful; see the notes after them.", "structure": {"cell": {"a": 4.011, "c": 12.456}, "sites": [["Sr", "2a", 0, 0, 0], ["Mn", "2c", 0, 0.5, 0.25], ["Ru", "2d", 0, 0.5, 0.75], ["As", "4e", 0, 0, 0.3653]], "relaxed_in": "r²SCAN", "starting_structure": "a calculated one from the Open Quantum Materials Database", "slab": {"atoms": 40, "thickness_A": 11.5, "surface_cell": {"a": 8.06, "b": 8.87, "gamma": 103.1}}}, "values": {"mean_surface_energy_J_per_m2": 0.89, "work_function_eV": [3.46, 3.57], "mean_tensile_surface_stress_averaged_over_directions_N_per_m": 0.9, "outer_atoms_move_out_from_slab_middle_A": [{"Mn": -0.44}, {"Mn": -0.34}], "moment_within_spheres_of_topmost_atoms_μB": [{"Mn": 4.03}, {"Mn": 3.55}], "their_moment_within_spheres_in_the_crystal_μB": [{"Mn": 3.44}, {"Mn": 3.44}]}, "ground_state": {"method": "r²SCAN", "program": "dft", "energy_above_hull_meV_per_atom": 104, "magnetic_order": "antiferromagnetic"}, "notes_on_the_results": {"notes": ["Relaxing forms new Mn–Mn bonds of 2.61 Å.", "It moves Mn atoms by up to 2.2 Å, so the values are of a face that has rearranged, and may no longer end as it was cut.", "Another cut of this face gives 0.8 J/m², as the mean of its two sides.", "The remaining notes are on the crystal's structure and ground state.", "In its magnetic order, a distortion strains the crystal by up to 0.4% and shifts atoms by up to 0.02 Å, which is averaged out in the structure that is given."]}, "run_times": {"this_property": ["The learned potential PET-OMat, first guess at the structure, which DFT may not use (10 atoms): 13 s on 4 vCPUs (AMD EPYC).", "The learned potential PET-OMat, screening and relaxations of candidate slabs, 3 runs (at most 96 atoms): from 48 s (1 face) to 2.9 min (12 faces) on 16 vCPUs, summing to 4.8 min.", "r²SCAN relaxation in a fixed cell, 5 runs (spin-polarised, cell with vacuum): from 76 s (20 atoms, 81 k-points, 6 steps) to 6.2 min (40 atoms, 25 k-points, 8 steps) on 16 vCPUs, summing to 17 min.", "r²SCAN single point, 9 runs (spin-polarised): from 59 s (40 atoms, 49 k-points, cell with vacuum) to 6.2 min (20 atoms, 112 k-points, cell with vacuum) on 16 vCPUs, summing to 30 min.", "Together these used 14 vCPU-hours.", "These runs were for 5 cuts of its faces together."]}}